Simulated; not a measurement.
{"formula": "La2MnInSe5", "space_group": "Cmc2_1", "property": "magnetic ground state among collinear orders", "method": {"name": "r²SCAN+rVV10", "program": "dft", "known_error": "On metals of V to Ni other than oxides and halides in our tests, it told rightly whether a magnet has a net moment or is an antiferromagnet in 82 of 96, made strong magnets' net moments 14% too large on average, and gave moments to 13 of 22 that have no magnetic order. Its competing phases and elements may have used any of our builds. Put on one zero, their energies agreed within 0.13 meV per atom in nine of ten, but about one magnetic run in fifty ended in another state."}, "notes": ["The moments are spins alone, and a site's is that within a sphere whose radius is about 0.4 of its atom's shortest bond.", "A label such as Se3 counts that element's sites, in the structure's order.", "Plain r²SCAN's moments in the antiferromagnetic metals that we tested were about right where the measured ones are large, but 1 to 2 μB too high where those are about 2 μB or less. Plain r²SCAN also gives moments, small or large, to many metals that have no magnetic order."], "caution": "Some of these results are doubtful; see the notes after them.", "values": {"magnetic_order": "antiferromagnetic", "kind_of_order_is_decided_in_this_method": true, "net_moment_μB_per_formula_unit": 0.0, "site_moments_μB": {"Mn": [4.12, -4.12], "In": [0.12, -0.12], "Se3": [0.03, -0.03], "Se4": [0.03, -0.03], "Se5": [0.04, -0.04]}, "list_of_orders": [{"order": "the ground state's order (spins opposed in none of the Mn–Mn pairs at 4.17 Å, none at 6.70 Å and all at 8.92 Å)", "energy_meV_per_magnetic_atom": -26}, {"order": "spins opposed in none of the Mn–Mn pairs at 4.17 Å, all at 6.70 Å and none at 8.92 Å", "energy_meV_per_magnetic_atom": -25}, {"order": "spins opposed in none of the Mn–Mn pairs at 4.17 Å, half at 6.70 Å and all at 8.92 Å", "energy_meV_per_magnetic_atom": -16.6}, {"order": "spins opposed in none of the Mn–Mn pairs at 4.17 Å, all at 6.70 Å and all at 8.92 Å", "energy_meV_per_magnetic_atom": -15.5}, {"order": "parallel spins", "energy_meV_per_magnetic_atom": 0}, {"order": "spins opposed in all of the Mn–Mn pairs at 4.17 Å, half at 6.70 Å and half at 8.92 Å", "energy_meV_per_magnetic_atom": 21}]}, "structure": {"cell": {"a": 4.166, "b": 17.356, "c": 12.508}, "sites": [["La", "4a", 0, 0.1182, 0], ["La", "4a", 0, 0.1235, 0.354], ["Mn", "4a", 0, 0.4304, 0.1097], ["In", "4a", 0, 0.1845, 0.689], ["Se", "4a", 0, 0.0054, 0.682], ["Se", "4a", 0, 0.3022, 0.0065], ["Se", "4a", 0, 0.305, 0.3416], ["Se", "4a", 0, 0.3392, 0.6753], ["Se", "4a", 0, 0.4983, 0.9282]], "relaxed_in": "r²SCAN+rVV10", "starting_structure": "a calculated one from the Alexandria database"}, "ground_state": {"method": "r²SCAN+rVV10", "program": "dft", "energy_above_hull_meV_per_atom": 75}, "notes_on_the_results": {"notes": ["By their coarse meshes of k-points, the list's energies can be several meV off.", "Spins are parallel out to 8.33 Å, and opposed in all of the Mn–Mn pairs at 8.92 Å and in all at 9.09 Å. The spins form (010) layers 2.4 to 6.3 Å apart, two up and two down.", "This is the lowest state found from nine collinear starts. The list's distances and energies, per Mn, are from rougher runs with fewer k-points, on the structure relaxed from parallel spins. With the full k-points, and relaxed only where that promised a gain, this state lies 23 meV per Mn below parallel spins. Relaxing this order promised next to no gain, so its structure is the one to which the parallel start relaxed. The list leaves out further states, from −7.7 up.", "The ground state's bands, in r²SCAN+rVV10, touch or overlap only slightly, and that functional can close a real gap."]}}